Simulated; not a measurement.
{"formula": "C7H7AgO3S", "space_group": "P2_1/c", "property": "refractive index and optical absorption", "method": {"name": "r²SCAN+rVV10 by independent particles, moved to HSE06's gap, without excitons, local fields, phonons or spin–orbit coupling", "program": "dft", "known_error": "In our tests on 54 crystals with direct gaps over 1.2 eV, it missed the refractive index measured below the gap by 3% on average, while Abbe numbers were about a quarter too high, and absorption near the edge was often only half the measured."}, "notes": ["Local fields would lower the index and the absorption most for light polarised perpendicular to its layers. In our tests on four layered semiconductors, that index less the one within the layers was 0.2 to 0.6 too high, so a large birefringence may be half the real one, and a small one many times too small or of the wrong sign.", "Coordinates of k are in the reciprocal axes of the conventional cell.", "The remaining notes are on the crystal's structure and ground state.", "r²SCAN+rVV10 puts Cu's and Ag's filled d levels too high, so such a compound's gap is typically 0.6 to 1.1 eV too narrow, and can close."], "structure": {"cell": {"a": 15.261, "b": 5.862, "c": 8.46, "beta": 94.48}, "sites": [["Ag", "4e", 0.0354, 0.1243, 0.2983], ["H", "4e", 0.1639, 0.0837, 0.59], ["H", "4e", 0.2794, 0.5627, 0.3169], ["H", "4e", 0.2911, 0.1701, 0.0609], ["H", "4e", 0.4073, 0.6874, 0.785], ["H", "4e", 0.4255, 0.1736, 0.7778], ["H", "4e", 0.4384, 0.117, 0.9828], ["H", "4e", 0.4966, 0.1546, 0.4018], ["C", "4e", 0.2145, 0.6926, 0.956], ["C", "4e", 0.217, 0.0236, 0.5233], ["C", "4e", 0.283, 0.7299, 0.3712], ["C", "4e", 0.2894, 0.1623, 0.5064], ["C", "4e", 0.3543, 0.6283, 0.8531], ["C", "4e", 0.3585, 0.09, 0.4199], ["C", "4e", 0.434, 0.2461, 0.3951], ["O", "4e", 0.0456, 0.7154, 0.9791], ["O", "4e", 0.1154, 0.0193, 0.8388], ["O", "4e", 0.1385, 0.5081, 0.6283], ["S", "4e", 0.1226, 0.6304, 0.4782]], "relaxed_in": "r²SCAN+rVV10", "starting_structure": "a measured one from the Crystallography Open Database"}, "values": {"refractive_index_at_long_wavelengths": 1.77, "electronic_permittivity": 3.12, "refractive_index_at_589_nm": 1.8, "refractive_index_at_589_nm_by_polarisation": {"at 28° from c": 1.66, "along b": 1.84, "at 24° from a": 1.89}, "birefringence_at_long_wavelengths": 0.205, "birefringence_at_589_nm": 0.229, "abbe_number": 33, "onset_of_direct_absorption_at_1_per_μm_eV": 5.08, "onset_above_band_gap_eV": 0.35, "onset_of_direct_absorption_at_10_per_μm_eV": 5.21, "direct_absorption_at_589_nm_per_μm": 0, "efficiency_of_an_ideal_solar_cell_0.5_μm_thick_by_direct_absorption_percent": 0.0}, "ground_state": {"method": "r²SCAN+rVV10", "program": "dft", "energy_above_hull_meV_per_atom": 230, "magnetic_order": "none"}, "notes_on_the_results": {"notes": ["Every transition is moved up by 1.36 eV, which makes the least direct gap 4.74 eV, as in HSE06. That is also its band gap, to within 0.02 eV.", "The transition across r²SCAN+rVV10's least direct gap, at the zone-boundary point k = (0.5, 0, 0), is forbidden or nearly so: its Kane energy 2|p|²/m is under 0.01 eV. The first transition at that point whose mean Kane energy is 1 eV or more lies 1.25 eV higher.", "Direct absorption that is under 1 per μm, but can still matter in a thick piece, begins at the least direct gap of 4.74 eV.", "Some polarisation reaches 1 per μm at 5.06 eV, and at 5.15 eV all of them do, a spread of 0.09 eV. The first polarisation lies at 30° from a and the last at 27° from c, 82° apart.", "Up to 12 eV, the mean ε₂, smoothed by 0.1 eV, has a peak of 5.9 at 6.3 eV.", "The onsets share the error of HSE06's gap. In our tests on crystals other than halides to which it gave 4 to 6 eV, HSE06 missed 14 measured band gaps by 0.4 eV on average, nearly always too narrow, and 28 edges of absorption by as much, either way.", "The remaining notes are on the crystal's structure and ground state.", "Its volume ends 5% smaller than in the measured structure from which it began. The calculation leaves out thermal and zero-point expansion."]}, "run_times": {"this_property": ["HSE06 single point with band energies (76 atoms, 8 k-points, bands at 4 k-points): 35 s on 32 vCPUs (AMD EPYC).", "r²SCAN+rVV10 single point with independent-particle optics (76 atoms, 24 k-points, 12-point k-mesh for the optics, 339 bands, k·p interpolation between the k-points): 56 s on 16 vCPUs (AMD EPYC).", "r²SCAN+rVV10 single point with independent-particle optics (76 atoms, 24 k-points, 1 k-point for the optics, 106 empty bands): 38 s on 16 vCPUs (AMD EPYC).", "Together these used 44 vCPU-minutes."]}}